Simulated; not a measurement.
{"formula": "K4B10O15(OH)4", "space_group": "C2/c", "property": "point defect", "of": {"defect": "N on O's site", "site": ["O", "8f", 0.1739, 0.4949, 0.0317]}, "method": {"name": "r²SCAN supercell at one k-point, searched from several starting structures in PBEsol, corrected for its size, and set against HSE06's band edges", "program": "VASP 6.6.1, with our DFT code for the band edges and the permittivity, and pydefect 0.10.1 for the correction", "known_error": "Twenty-four acceptors' levels were 0.26 eV from measured ones on average, and mostly too deep; formation energies were 0.5 eV off for Schottky and Frenkel pairs, nearly all in halides, and a like calculation of neutral oxygen vacancies was 0.8 eV off."}, "notes": ["The remaining notes are on the crystal's structure and ground state.", "The gap in r²SCAN is typically 20 to 30% too narrow, by our tests."], "caution": "Some of these results are doubtful; see the notes after them.", "structure": {"cell": {"a": 18.021, "b": 6.852, "c": 13.239, "beta": 95.19}, "sites": [["K", "8f", 0.0611, 0.1333, 0.4326], ["K", "8f", 0.2162, 0.3907, 0.347], ["H", "8f", 0.0625, 0.3428, 0.2239], ["H", "8f", 0.1684, 0.0912, 0.8451], ["B", "8f", 0.036, 0.34, 0.83], ["B", "8f", 0.0828, 0.1569, 0.6879], ["B", "8f", 0.109, 0.3909, 0.9977], ["B", "8f", 0.1303, 0.1645, 0.1453], ["B", "8f", 0.2259, 0.4038, 0.0993], ["O", "4e", 0, 0.5392, 0.25], ["O", "8f", 0.019, 0.2063, 0.6299], ["O", "8f", 0.0731, 0.4598, 0.9104], ["O", "8f", 0.0887, 0.2327, 0.0495], ["O", "8f", 0.0939, 0.2267, 0.233], ["O", "8f", 0.0957, 0.2191, 0.7866], ["O", "8f", 0.136, 0.0474, 0.6455], ["O", "8f", 0.1739, 0.4949, 0.0317], ["O", "8f", 0.2049, 0.0123, 0.8883], ["O", "8f", 0.2089, 0.2414, 0.1503]], "relaxed_in": "r²SCAN", "starting_structure": "a measured one from the Crystallography Open Database"}, "values": {"host_band_gap_eV": 7.01, "stable_charges": [0, -1], "transition_levels": [{"charges": "0/-1", "above_valence_band_eV": 2.94, "below_conduction_band_eV": 4.07}], "formation_energy_with_fermi_level_at_valence_band_top_eV": {"+1": 3.89, "0": 3.86, "-1": 6.8}, "formation_energy_with_fermi_level_in_mid_gap_eV": 3.29, "growth_for_these_energies": {"favours_the_defect": "most", "chemical_potentials_from_elements_at_0_K_eV": {"N": -1.03, "O": -2.0}, "in_equilibrium_with": ["H₂ gas at 1000 K and 1 bar", "N₂ gas at 1000 K and 1 bar", "solid K₂B₄O₇ from the Materials Project", "solid K₅B₁₉O₃₁ from the Materials Project"]}, "unpaired_electrons": {"0": 1, "-1": 0}, "capture_of_a_carrier": {"charge_before": 0, "captures": "electron", "zero_phonon_line_eV": 4.07, "relaxation_energy_eV": 1.4, "mean_phonon_energy_meV": 120, "huang_rhys_factor": null, "classical_barrier_to_nonradiative_capture_eV": 1.27, "emission_peak_if_radiative_eV": 2.67, "emission_width_at_300_K_eV": 0.98}}, "ground_state": {"method": "r²SCAN", "program": "our DFT code", "energy_above_hull_meV_per_atom": 0, "magnetic_order": "none"}, "notes_on_the_results": {"notes": ["Charges from +1 to −1 were calculated, in a supercell of 148 atoms whose images lie 9.6 Å apart. There, at one mean-value k-point, away from Γ, VASP relaxed eleven defect structures with PBEsol, and then, with r²SCAN, the best at each charge that the defect held. A relaxation stops, often at its first step in the second functional, once it is predicted to gain under 4 meV more in the first or 8 meV in the second, and that gain is counted. One that runs out of steps may have up to 50 meV left. The size correction (after Kumagai and Oba) uses a static permittivity of 4.8 to 5.6 by axis. Of three sites it is on the one that is lowest at a charge of −1, by 0.09 and 0.69 eV in PBEsol. Its other charges were started only there, and on another site its levels may differ. Of the ten sites that O has, only three were calculated.", "Aligned by the mean electrostatic potential, HSE06's valence-band top lies 0.85 eV below r²SCAN's, and its conduction-band bottom 0.30 eV above r²SCAN's, whose gap is 5.85 eV with the supercell's settings. Unless it is said below, a deep level stays put while those edges move, so its depth changes by that edge's shift.", "No positive state was found to be stable in the gap (though the crossing (+1/0) lies only 0.03 eV inside the valence band).", "At a charge of −1, it has 2 B at 1.41 Å, where O had 2 B at 1.40 Å. At a charge of 0, with one unpaired electron and 74% of the atoms' spin on one N, it has 2 B at 1.45 Å, where O had 2 B at 1.40 Å, and lies 0.3 Å off the site.", "At a charge of 0 the defect can capture an electron from the conduction-band bottom, which frees 4.07 eV. The atoms then move, by 2.8 amu^½ Å in mass-weighted distance, and give 1.40 eV to phonons, so the emission peaks at 2.67 eV. Of that relaxation, 0.38 eV is the correction for the cell's size, mostly for the ions' polarisation beyond it. The motion and its forces are only those within the cell. By the forces that set off that motion, the phonons' mean energy is 120 meV, and so the Huang–Rhys factor is 12. That makes the band 0.97 eV wide at half its height in the cold, and 0.98 eV at 300 K. The two states' parabolas cross 1.3 eV up, which is the classical barrier to capture without light. Any error in HSE06's gap passes into these energies. Stiff modes rule the phonons' mean energy, and far softer ones the atoms' motion, so that Huang–Rhys factor can't be trusted. The electron is taken from its band's edge, though by this method it first traps itself in this crystal, by perhaps 1.06 eV, which would lower the zero-phonon line by as much. In our tests in GaN, this method's emission peaks were 0.15 to 0.9 eV too low.", "H₂, N₂ and O₂ are taken as no richer than at 1000 K and 1 bar, and all else is at 0 K. With the Fermi level less than 0.21 eV below the conduction-band bottom its energy is below zero, so it would form until it had pushed the Fermi level back.", "Only the nearest neighbours are listed, so longer bonds may be left out. HSE06 often makes so wide a gap too narrow, by a few tenths of an eV or, in the widest, by over 2 eV, so levels may lie further from one edge or both than is given, and one just inside the true gap may be missed. The edges' error also passes into the formation energies of charged states, and of those with a shallow or localised carrier."]}, "run_times": {"this_property": ["Our DFT code, r²SCAN single point (74 atoms, 15 k-points): 25 s on 16 vCPUs (Intel Xeon).", "Our DFT code, HSE06 single point with band energies (74 atoms, 9 k-points, bands at 1 k-point): 3.9 min on 32 vCPUs (Intel Xeon).", "Our DFT code, r²SCAN single point with band energies (74 atoms, 30 k-points, bands at 4 k-points): 21 s on 16 vCPUs (Intel Xeon).", "Our DFT code, r²SCAN DFPT Γ-point phonons, permittivity and Born charges with their ground state (74 atoms, 15 k-points, further k-points of its own for the field's response): 6.8 min on 16 vCPUs (Intel Xeon).", "pydefect, finite-size charge corrections, 12 runs: 1 to 4 s each on 4 vCPUs, summing to 27 s.", "Its runs, timed or not, include those on the perfect crystal, and any on an element, but not those behind its hull of competing phases."]}}